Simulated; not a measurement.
{"series": "CHCHCHC* → CHCHCH* + C*, on the clean faces of conductors", "what_changes": "the face", "about": "These values are gathered from the members' own records, and the series may have further members that aren't given here. A pair of members is compared in the methods that have both. The methods disagree on it if two put it in opposite orders, each by more than any stated margin, and it's otherwise too close to tell if one is within that margin. Signs are counted likewise. A percentage is null where the mean size is within the margin. Agreement between methods doesn't show that they're right.", "quantities": [{"quantity": "the reaction's energy, in eV", "methods_and_checks": ["Plane-wave PAW DFT. rev-vdW-DF2 made the structures and vibrations, from starts that learned potentials proposed, and r²SCAN+rVV10, optB88-vdW and RPBE are single points on those structures. optB88-vdW is close kin to rev-vdW-DF2, so their agreement shows little, and RPBE has no dispersion, so it binds large fragments too weakly. A star marks what is adsorbed. Each fragment is alone in its cell on a clean face, where a film that grows is crowded and rough. Energies are electronic, with no zero-point energy unless they say so. Against 9 binding energies of H, O and small molecules on Ru, Rh and Ir, derived from measurements, the mean absolute error was 0.33 eV (29% of the mean size) in rev-vdW-DF2, 0.49 (43%) in r²SCAN+rVV10, 0.33 (29%) in optB88-vdW and 0.29 (25%) in RPBE. In rev-vdW-DF2, all of them were too strong. RPBE's error is mostly that of NH₃ and two alkanes, which it binds too weakly or not at all. In rev-vdW-DF2, 7 differences between them of over 0.2 eV (0.61 on average) were 25% off, and 100% had the right sign. So rev-vdW-DF2 missed our pass mark (0.2 eV and 25%, with differences under 50% off and 85% right in sign). Trends between faces are barely tested. No measured case had a halogen, a precursor or a large ligand, or was on Mo or a compound."], "members": [{"member": "C54-TiSi₂(111)", "note": "CHCHCHC* moves an atom of the slab by 0.76 Å, so it doesn't simply lie on the face as that was cut. C* moves an atom of the slab by 1.31 Å, so it doesn't simply lie on the face as that was cut.", "rev-vdW-DF2": -0.16, "r²SCAN+rVV10": -0.15, "optB88-vdW": -0.19, "RPBE": -0.07}, {"member": "Rh(100)", "rev-vdW-DF2": -0.59, "r²SCAN+rVV10": -0.71, "optB88-vdW": -0.57, "RPBE": -0.53}, {"member": "tetragonal MoSi₂(112)", "note": "C* moves distant atoms of the slab by up to 0.43 Å, so its energy may include a change of the face itself.", "rev-vdW-DF2": 1.12, "r²SCAN+rVV10": 1.16, "optB88-vdW": 1.08, "RPBE": 1.09}, {"member": "tetragonal WSi₂(112)", "note": "C* moves distant atoms of the slab by up to 0.41 Å, so its energy may include a change of the face itself.", "rev-vdW-DF2": 0.9, "r²SCAN+rVV10": 0.92, "optB88-vdW": 0.87, "RPBE": 0.87}], "agreement": {"margin": 0.05, "all methods but RPBE": {"on_each_member's_sign": {"agree": 4, "disagree": 0}, "on_each_pair's_order": {"agree": 6, "disagree": 0}}, "all methods": {"on_each_member's_sign": {"agree": 4, "disagree": 0}, "on_each_pair's_order": {"agree": 6, "disagree": 0}}, "r²SCAN+rVV10 against rev-vdW-DF2": {"on_each_member's_sign": {"agree": 4, "disagree": 0}, "on_each_pair's_order": {"agree": 6, "disagree": 0}, "mean_difference": -0.0125, "mean_absolute_difference_as_percent_of_the_mean_size": 6.9, "mean_absolute_difference_in_changes_between_members_as_percent_of_their_mean_size": 7.9}, "optB88-vdW against rev-vdW-DF2": {"on_each_member's_sign": {"agree": 4, "disagree": 0}, "on_each_pair's_order": {"agree": 6, "disagree": 0}, "mean_difference": -0.02, "mean_absolute_difference_as_percent_of_the_mean_size": 4.3, "mean_absolute_difference_in_changes_between_members_as_percent_of_their_mean_size": 2.9}, "RPBE against rev-vdW-DF2": {"on_each_member's_sign": {"agree": 4, "disagree": 0}, "on_each_pair's_order": {"agree": 6, "disagree": 0}, "mean_difference": 0.0225, "mean_absolute_difference_as_percent_of_the_mean_size": 7.6, "mean_absolute_difference_in_changes_between_members_as_percent_of_their_mean_size": 7.3}}}, {"quantity": "the barrier, as the rise from the reactants to the highest of them, the top and the products, in eV", "methods_and_checks": ["Plane-wave PAW DFT. rev-vdW-DF2 made the structures and vibrations, from starts that learned potentials proposed, and r²SCAN+rVV10, optB88-vdW and RPBE are single points on those structures. optB88-vdW is close kin to rev-vdW-DF2, so their agreement shows little, and RPBE has no dispersion, so it binds large fragments too weakly. A star marks what is adsorbed. Each fragment is alone in its cell on a clean face, where a film that grows is crowded and rough. Energies are electronic, with no zero-point energy unless they say so. Against 15 barriers of small molecules on Ru, Rh, Ir and NiAl, derived from measurements (three are those of functionals that match molecular beams, one of them RPBE), the mean absolute error was 0.41 eV (46% of the mean size) in rev-vdW-DF2, 0.50 (55%) in r²SCAN+rVV10, 0.35 (39%) in optB88-vdW and 0.16 (18%) in RPBE. On average rev-vdW-DF2 put the 7 from the gas 0.56 eV (77%) too low, the 5 splittings on the surface 0.29 eV (31%) too low and the 3 recombinations 0.28 eV (22%) too high. In rev-vdW-DF2, 29 differences between them of over 0.2 eV (0.87 on average) were 58% off, and 86% had the right sign. So rev-vdW-DF2 missed our pass mark (0.2 eV and 25%, with differences under 50% off and 85% right in sign). RPBE met it. Trends between faces are barely tested. No measured case had a halogen, a precursor or a large ligand, or was on Mo or a silicide."], "members": [{"member": "C54-TiSi₂(111)", "note": "CHCHCHC* moves an atom of the slab by 0.76 Å, so it doesn't simply lie on the face as that was cut. C* moves an atom of the slab by 1.31 Å, so it doesn't simply lie on the face as that was cut. On a rigid slab the saddle has no imaginary mode, so its lowest one is left out of the rates. ", "rev-vdW-DF2": 1.39, "r²SCAN+rVV10": 1.48, "optB88-vdW": 1.29, "RPBE": 1.42}, {"member": "Rh(100)", "rev-vdW-DF2": 0.69, "r²SCAN+rVV10": 0.66, "optB88-vdW": 0.76, "RPBE": 0.77}, {"member": "tetragonal MoSi₂(112)", "note": "C* moves distant atoms of the slab by up to 0.43 Å, so its energy may include a change of the face itself.", "rev-vdW-DF2": 1.88, "r²SCAN+rVV10": 1.95, "optB88-vdW": 1.92, "RPBE": 1.98}, {"member": "tetragonal WSi₂(112)", "note": "C* moves distant atoms of the slab by up to 0.41 Å, so its energy may include a change of the face itself. The top moves an atom of the slab by 0.97 Å, so it doesn't simply lie on the face as that was cut. ", "rev-vdW-DF2": 1.69, "r²SCAN+rVV10": 1.84, "optB88-vdW": 1.58, "RPBE": 1.59}], "agreement": {"margin": 0.05, "all methods but RPBE": {"on_each_member's_sign": {"agree": 4, "disagree": 0}, "on_each_pair's_order": {"agree": 6, "disagree": 0}}, "all methods": {"on_each_member's_sign": {"agree": 4, "disagree": 0}, "on_each_pair's_order": {"agree": 6, "disagree": 0}}, "r²SCAN+rVV10 against rev-vdW-DF2": {"on_each_member's_sign": {"agree": 4, "disagree": 0}, "on_each_pair's_order": {"agree": 6, "disagree": 0}, "mean_difference": 0.07, "mean_absolute_difference_as_percent_of_the_mean_size": 6.0, "mean_absolute_difference_in_changes_between_members_as_percent_of_their_mean_size": 14.5}, "optB88-vdW against rev-vdW-DF2": {"on_each_member's_sign": {"agree": 4, "disagree": 0}, "on_each_pair's_order": {"agree": 6, "disagree": 0}, "mean_difference": -0.025, "mean_absolute_difference_as_percent_of_the_mean_size": 5.7, "mean_absolute_difference_in_changes_between_members_as_percent_of_their_mean_size": 17.6}, "RPBE against rev-vdW-DF2": {"on_each_member's_sign": {"agree": 4, "disagree": 0}, "on_each_pair's_order": {"agree": 6, "disagree": 0}, "mean_difference": 0.0275, "mean_absolute_difference_as_percent_of_the_mean_size": 5.5, "mean_absolute_difference_in_changes_between_members_as_percent_of_their_mean_size": 16.8}}}]}